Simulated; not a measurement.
{"formula": "Y2Cu4InGe3", "space_group": "P-4m2", "property": "relaxed structure and formation energy", "method": {"name": "r²SCAN", "program": "dft", "known_error": "On alloys and other crystals with few anions or none in our tests, it missed measured formation enthalpies by 0.05 eV per atom and volumes by 1.5% on average. Its competing phases and elements may have used any of our builds. Put on one zero, their energies agreed within 0.13 meV per atom in nine of ten, but about one magnetic run in fifty ended in another state."}, "notes": ["A learned potential took the relaxation's first steps, and DFT finished it. No distortion of lower symmetry was looked for, except any that an order of spins or orbitals brings, so the crystal may be unstable against one.", "The hull is built from a list of measured and predicted phases of these elements, in the same method. Most of those were relaxed by a learned potential and then loosely by DFT, which in a few left the potential's cell as it was.", "In our tests the cohesive energies of 22 transition metals missed by 0.4 eV per atom on average, and a compound carries its elements' errors in proportion.", "The states at the Fermi level are averaged over about 0.1 eV.", "A label such as Cu1 counts that element's sites, in the structure's order.", "The formation energy is relative to hcp Y (ferromagnetic in r²SCAN, unlike the real metal; the moments lower that metal by about 40 meV per Y atom), fcc Cu, tetragonal In and diamond Ge.", "Our list of phases has no other structure of this formula, so none was compared."], "structure": {"cell": {"a": 4.073, "c": 10.514}, "sites": [["Y", "2g", 0, 0.5, 0.2309], ["Cu", "1a", 0, 0, 0], ["Cu", "1b", 0.5, 0.5, 0], ["Cu", "2g", 0, 0.5, 0.649], ["In", "1c", 0.5, 0.5, 0.5], ["Ge", "1d", 0, 0, 0.5], ["Ge", "2g", 0, 0.5, 0.8711]], "relaxed_in": "r²SCAN", "before_relaxation": {"source": "a calculated one from the Alexandria database", "space_group": "P-4m2", "cell": {"a": 4.122, "c": 10.556}, "sites": [["Y", "2g", 0, 0.5, 0.2288], ["Cu", "1a", 0, 0, 0], ["Cu", "1b", 0.5, 0.5, 0], ["Cu", "2g", 0, 0.5, 0.6494], ["In", "1c", 0.5, 0.5, 0.5], ["Ge", "1d", 0, 0, 0.5], ["Ge", "2g", 0, 0.5, 0.8719]]}}, "values": {"formation_energy_eV_per_atom": -0.489, "energy_above_hull_meV_per_atom": 41, "cohesive_energy_eV_per_atom": 4.27, "band_gap_eV": 0.0, "states_at_fermi_level_per_eV_per_atom": 0.29, "unenhanced_sommerfeld_coefficient_mJ_per_K2_per_mol_of_atoms": 0.68, "density_g_per_cm3": 7.28, "volume_Å3_per_atom": 17.45, "magnetic_order": "none", "dimensions_of_bonding": 3, "is_polar": false, "nearest_neighbours_Å": {"Cu–Ge": 2.34, "Cu–In": 2.57, "Y–Ge": 3.07}, "neighbours": {"Y": "6 Ge (4 at 3.07 and 2 at 3.49 Å), 8 Cu (4 at 3.15 and 4 at 3.17 Å) and 2 In at 3.49 Å [1 more Ge at 3.78 Å]", "Cu1 and Cu2": "4 Ge at 2.45 Å, 4 Cu at 2.88 Å and 4 Y at 3.17 Å", "Cu3": "3 Ge (1 at 2.34 and 2 at 2.57 Å), 2 In at 2.57 Å and 4 Y at 3.15 Å", "In": "4 Cu at 2.57 Å, 4 Ge at 2.88 Å and 4 Y at 3.49 Å [distorted cuboctahedron]", "Ge1": "4 Cu at 2.57 Å, 4 In at 2.88 Å and 4 Y at 3.49 Å [distorted cuboctahedron]", "Ge2": "5 Cu (1 at 2.34 and 4 at 2.45 Å) and 4 Y at 3.07 Å"}, "shortest_distances_of_other_pairs_Å": {"Ge–Ge": 3.96}, "lowest_mixture_of_other_formulas": [{"formula": "Y3Cu4Ge4", "space_group": "Immm", "share_of_atoms": 0.55, "formation_energy_eV_per_atom": -0.689, "structure_is_from": "the Materials Project"}, {"formula": "YCu2Ge2", "space_group": "I4/mmm", "share_of_atoms": 0.25, "formation_energy_eV_per_atom": -0.552, "structure_is_from": "the Materials Project"}, {"formula": "CuIn", "space_group": "P6/mmm", "share_of_atoms": 0.2, "formation_energy_eV_per_atom": -0.061, "structure_is_from": "Alexandria"}], "energy_above_that_mixture_meV_per_atom": 41}, "notes_on_the_results": {"notes": ["No lower state came from starting with parallel or opposed spins."]}, "run_times": {"relaxation_and_ground_state": ["The learned potential PET-MAD, first guess at the structure, which DFT may not use (10 atoms): 9 s on 4 vCPUs (Intel Xeon).", "r²SCAN single point, 10 runs: from 9 s (10 atoms, 196 k-points, light settings) to 57 s (20 atoms, 98 k-points, spin-polarised, light settings) on 4 vCPUs, summing to 4.5 min.", "r²SCAN single point, 2 runs (20 atoms, 108 k-points, spin-polarised, light settings): 21 to 26 s each on 16 vCPUs (AMD EPYC).", "r²SCAN relaxation (10 atoms, 256 k-points, 5 steps): 13 s on 16 vCPUs (AMD EPYC).", "r²SCAN single point with band energies (10 atoms, 256 k-points, bands at 126 k-points): 13 s on 16 vCPUs (AMD EPYC).", "Together these used 38 vCPU-minutes."]}}